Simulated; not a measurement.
{"formula": "Ac2MgHfO6", "space_group": "P2_1/c", "property": "Bader charges", "method": {"name": "r²SCAN, with Bader's analysis of the density", "program": "our DFT code", "known_error": "In our tests on over 100 crystals, our DFT code's and VASP's mean charges of an element differed by 0.01 e in the median, and by about 0.3 e at most, in perchlorates, where our DFT code's match a calculation with all the electrons."}, "notes": ["A Bader charge is not an oxidation state: in a salt it's usually smaller, and in an alloy it also counts how the atoms share the space.", "Our own script averages the atoms' charges, and gives any maximum of the density on a bond between two like atoms of a non-metal or metalloid to those atoms.", "The values leave out spin–orbit coupling.", "The remaining notes are on the crystal's structure and ground state.", "The gap in r²SCAN is typically 20 to 30% too narrow, by our tests.", "With spin–orbit coupling a gap in r²SCAN is usually too narrow, so it needn't be nearer the real one than the gap without."], "structure": {"cell": {"a": 5.788, "b": 5.794, "c": 10.011, "beta": 125.23}, "sites": [["Mg", "2a", 0, 0, 0], ["Ac", "4e", 0.243, 0.0264, 0.7492], ["Hf", "2d", 0.5, 0, 0.5], ["O", "4e", 0.1815, 0.2176, 0.4607], ["O", "4e", 0.2416, 0.7202, 0.4593], ["O", "4e", 0.3264, 0.0162, 0.2516]], "relaxed_in": "r²SCAN", "starting_structure": "a calculated one from the Alexandria database"}, "values": {"mean_charges_e": {"Mg": 1.76, "Ac": 2.26, "Hf": 2.62, "O": -1.48}, "mean_basin_volumes_Å3": {"Mg": 4.6, "Ac": 20.7, "Hf": 9.6, "O": 13.6}}, "ground_state": {"method": "r²SCAN", "program": "our DFT code", "energy_above_hull_meV_per_atom": 0, "magnetic_order": "none"}, "run_times": {"this_property": ["Our DFT code, r²SCAN single point with Bader charges (20 atoms, 150 k-points): 19 s on 16 vCPUs (Intel Xeon)."]}}